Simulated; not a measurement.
{"material": "amorphous Al₅₅Si₄₀B₅ oxide", "nominal_atomic_percent": {"Al": 20.37, "B": 1.85, "O": 62.96, "Si": 14.81}, "how_its_cells_were_made": "The learned potential PET-MAD-S 1.6 cooled 6 melts of about 99 atoms (starting temperature 3900 to 4400 K) at 110 to 120 K/ps, with its pressure corrected to DFT's, to 45% of their starting temperature, and then to 300 K in a few ps. VASP, in r²SCAN+rVV10 without spin, then relaxed each glass's atoms and volume at 0 K. Springs kept the hot anions from pairing. So fast a quench leaves more disorder than a real glass has, and the composition may really crystallise or unmix.", "cell": "Number 3 of 6. One cell's values scatter about the glass's.", "atoms_in_the_cell": {"Al": 20, "B": 2, "O": 63, "Si": 15}, "structure": {"method": "A learned potential's quench, last relaxed in r²SCAN+rVV10 by our DFT code.", "cubic_cell_side_angstrom": 10.632, "positions_angstrom": {"Al": [[10.29, 2.89, 8.87], [7.32, 10.4, 4.17], [3.29, 3.61, 4.57], [6.4, 0.83, 1.34], [8.13, 4.86, 9.19], [5.78, 4.47, 7.7], [6.75, 1.89, 6.54], [0.21, 10.03, 3.7], [9.58, 6.89, 10.57], [6.28, 2.7, 3.81], [4.19, 1.52, 8.13], [1.25, 8.38, 0.19], [7.62, 6.11, 6.28], [9.47, 7.83, 8.28], [10.62, 5.46, 7.26], [9.68, 0.54, 7.19], [7.01, 9.07, 9.84], [4.8, 5.08, 10.18], [2.79, 9.6, 8.94], [8.87, 3.38, 6.09]], "B": [[8.03, 2.55, 0.07], [4.68, 4.17, 2.29]], "O": [[5.84, 6.0, 6.45], [4.16, 8.6, 2.02], [8.4, 1.74, 7.02], [0.08, 7.25, 6.94], [9.36, 5.29, 5.71], [8.27, 7.87, 9.77], [4.72, 1.2, 1.14], [5.68, 8.6, 6.48], [6.39, 4.9, 9.47], [8.73, 4.92, 3.05], [0.78, 8.95, 2.34], [1.72, 3.05, 4.85], [5.6, 2.63, 7.64], [1.41, 10.14, 10.16], [3.62, 4.43, 3.05], [0.16, 3.96, 1.77], [9.49, 5.92, 8.69], [1.65, 5.2, 7.58], [4.14, 10.58, 8.83], [0.73, 0.99, 3.61], [7.61, 4.59, 7.37], [6.89, 1.19, 3.04], [8.84, 5.35, 0.43], [8.65, 3.18, 9.59], [7.21, 9.86, 8.27], [9.99, 9.47, 7.52], [8.0, 7.62, 7.17], [3.6, 1.15, 6.49], [6.29, 9.21, 3.46], [4.49, 7.54, 4.45], [9.63, 10.01, 0.38], [7.23, 9.83, 0.96], [10.4, 6.77, 3.75], [4.51, 3.85, 0.83], [3.97, 10.17, 4.23], [3.51, 6.93, 6.82], [0.09, 7.9, 9.63], [5.47, 8.49, 10.22], [10.15, 3.7, 7.37], [0.58, 9.11, 5.11], [5.95, 3.95, 2.69], [6.02, 0.64, 5.51], [3.65, 2.45, 9.52], [0.1, 1.55, 0.77], [7.74, 6.74, 4.62], [2.42, 2.48, 1.26], [4.53, 2.25, 4.31], [2.93, 8.29, 10.3], [3.77, 4.41, 6.06], [8.03, 9.85, 5.71], [9.72, 2.78, 4.7], [7.12, 3.12, 5.29], [0.87, 3.5, 9.92], [4.4, 6.35, 0.61], [8.98, 10.03, 3.11], [1.96, 9.14, 7.5], [7.16, 1.56, 10.56], [10.26, 1.08, 8.91], [9.11, 7.87, 1.68], [0.65, 6.82, 1.08], [4.17, 5.02, 8.49], [0.34, 1.09, 6.2], [8.34, 3.0, 1.32]], "Si": [[3.82, 2.34, 0.47], [0.06, 0.38, 10.33], [8.7, 9.48, 1.59], [0.66, 8.77, 6.66], [0.96, 2.94, 0.8], [4.74, 8.87, 3.53], [7.2, 9.05, 6.86], [4.32, 7.94, 0.53], [3.15, 5.37, 7.21], [4.39, 0.81, 5.16], [9.21, 4.31, 1.66], [4.86, 7.27, 6.01], [0.01, 7.53, 2.37], [0.5, 2.01, 4.85], [9.06, 5.96, 4.21]]}}, "density": {"method": "The volume that VASP's r²SCAN+rVV10 gave after the learned potential's quench.", "known_error": "It was 4% from the measured density (root mean square) in 45 oxide glasses and dense films.", "g_per_cm3": 2.75}, "thermal_conductivity": {"method": "Calculated by the harmonic theory of Allen and Feldman, in r²SCAN+rVV10 without spin, by our plane-wave PAW DFT code. That relaxed the cell's atoms again at its volume, to 0.003 eV/Å, and found its force constants by perturbation theory, at 500 eV and Γ. They were interpolated to 4×4×4 wavevectors, with the long-ranged forces of the Born charges. A mode's diffusivity sums its couplings to the others by the heat flux, and we gave that sum's delta function a Gaussian's standard deviation of 1.5 meV, which is four spacings of the lower half of the modes. The modes have Bose–Einstein statistics, and the structure is frozen at every temperature. Anharmonicity, the long free paths of sound waves, any electrons' heat and a film's interfaces are left out.", "known_error": "It usually reads low, and it failed its check on films. For about 55 bulk oxide glasses at room temperature, it gave a median 0.8 of the measured value, and 0.65 to 1.1 for eight in ten. About a quarter of those were measured as diffusivities, which we multiplied by our own heat capacities. For 19 oxide and nitride films the median was 0.8 too, but that range was 0.5 to 1.6, and it predicted the changes between one laboratory's films no better than assuming none. In–Zn and In–Ga–Zn oxides read 0.45 to 0.75, and no oxide of Hf or Zr could be checked. Other temperatures are nearly unchecked, and the cold values can be much lower still, as Si₃N₄'s was at 100 K.", "at_300_k_w_per_m_k": 1.03, "along_x_y_and_z_at_300_k_w_per_m_k": [0.965, 0.978, 1.15], "by_temperature_w_per_m_k": {"100 K": 0.448, "150 K": 0.665, "200 K": 0.825, "250 K": 0.943, "300 K": 1.03, "400 K": 1.15, "500 K": 1.22, "600 K": 1.26}}, "dielectric_response": {"method": "Perturbation theory in r²SCAN+rVV10 by our DFT code, on a shifted 2×2×2 mesh, with the ions' part from the harmonic modes at Γ. One soft mode can dominate that part in a cell.", "known_error": "These weren't themselves checked against measurements. In 356 oxide cells both constants were a median 2% above those of a method in VASP, whose static constant erred by about 25% against measured oxides. That one was 1.6 to 1.8 times too high for five of nine films with much La or Zr, and only 0.4 to 0.6 of the four highest measured constants, those of Nb₂O₅, SrTa₂O₆, LaLuO₃ and a bismuth borate.", "electronic_dielectric_constant": 2.52, "static_dielectric_constant": 6.16, "mean_born_charges_e": {"Al": 2.76, "B": 2.1, "O": -1.7, "Si": 3.16}}, "run_times": ["r²SCAN+rVV10 relaxation, perturbation theory with a field and Allen–Feldman sums in our DFT code (100 atoms): 382 s on 16 vCPUs (AMD EPYC)."]}